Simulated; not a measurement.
{"formula": "PdGeS3", "space_group": "C2/m", "property": "point defect", "of": {"defect": "Sb on Ge's site"}, "method": {"name": "r²SCAN+rVV10 supercell at one k-point, searched from several starting structures in PBEsol, corrected for its size, and set against HSE06's band edges", "program": "VASP 6.6.1, with our DFT code for the band edges and the permittivity, and pydefect 0.10.1 for the correction", "known_error": "Twenty donors' levels were 0.15 eV from measured ones on average, but the seven deeper than 0.1 eV were 0.4 off and the worst 1.4; formation energies were 0.5 eV off for Schottky and Frenkel pairs, nearly all in halides, and a like calculation of neutral oxygen vacancies was 0.8 eV off."}, "notes": ["Charges from +1 to −1 were calculated, in a supercell of 50 atoms whose images lie 9.9 Å apart. There, at one mean-value k-point, away from Γ, VASP relaxed nine defect structures with PBEsol, and then, with r²SCAN+rVV10, the best at each charge that the defect held. A relaxation stops, often at its first step in the second functional, once it is predicted to gain under 4 meV more in the first or 8 meV in the second, and that gain is counted. One that runs out of steps may have up to 50 meV left. The size correction (after Kumagai and Oba) uses a static permittivity of 5.9 to 11.2 by axis.", "Only the nearest neighbours are listed, so longer bonds may be left out.", "The remaining notes are on the crystal's structure and ground state.", "The gap in r²SCAN+rVV10 is typically 20 to 30% too narrow, by our tests."], "values": {"host_band_gap_eV": 2.23, "stable_charges": [1, 0, -1], "transition_levels": [{"charges": "+1/0", "above_valence_band_eV": 1.28, "below_conduction_band_eV": 0.95}, {"charges": "0/-1", "above_valence_band_eV": 1.71, "below_conduction_band_eV": 0.51}], "formation_energy_with_fermi_level_at_valence_band_top_eV": {"+1": -0.04, "0": 1.24, "-1": 2.95}, "formation_energy_with_fermi_level_in_mid_gap_eV": 1.07, "growth_for_these_energies": {"favours_the_defect": "most", "chemical_potentials_from_elements_at_0_K_eV": {"Sb": -0.67, "Ge": -1.03}, "in_equilibrium_with": ["solid PdS from the Materials Project", "solid PdS₂ from the Materials Project", "solid Sb₂S₃ from the Materials Project"]}, "unpaired_electrons": {"+1": 0, "0": 1, "-1": 0}, "capture_of_a_carrier": {"charge_before": 0, "captures": "hole", "zero_phonon_line_eV": 1.28, "relaxation_energy_eV": 0.38, "mean_phonon_energy_meV": 21, "huang_rhys_factor": 18.2, "classical_barrier_to_nonradiative_capture_eV": 0.53, "emission_peak_if_radiative_eV": 0.9, "emission_width_at_300_K_eV": 0.34}}, "structure": {"cell": {"a": 14.185, "b": 3.462, "c": 9.102, "beta": 106.76}, "sites": [["Pd", "4i", 0.1137, 0, 0.4724], ["Ge", "4i", 0.4145, 0, 0.1917], ["S", "4i", 0.1289, 0, 0.9679], ["S", "4i", 0.3227, 0, 0.3543], ["S", "4i", 0.4221, 0, 0.7073]], "relaxed_in": "r²SCAN+rVV10", "starting_structure": "a calculated one from the Materials Project"}, "ground_state": {"method": "r²SCAN+rVV10", "program": "our DFT code", "energy_above_hull_meV_per_atom": 0, "magnetic_order": "none"}, "notes_on_the_results": {"notes": ["Aligned by the mean electrostatic potential, HSE06's valence-band top lies 0.54 eV below r²SCAN+rVV10's, and its conduction-band bottom 0.36 eV above r²SCAN+rVV10's, whose gap is 1.32 eV with the supercell's settings. Unless it is said below, a deep level stays put while those edges move, so its depth changes by that edge's shift.", "At a charge of +1, it has 4 S at 2.37 to 2.41 Å, where Ge had 4 S at 2.23 Å. At a charge of 0, with one unpaired electron and 66% of the atoms' spin on two S and one Sb, it has 4 S at 2.44 to 2.59 Å, where Ge had 4 S at 2.23 Å, and lies 0.3 Å off the site. At a charge of −1, it has 4 S at 2.51 to 2.67 Å, where Ge had 4 S at 2.23 Å, and lies 0.4 Å off the site.", "At a charge of 0 the defect can capture a hole from the valence-band top, which frees 1.28 eV. The atoms then move, by 5.1 amu^½ Å in mass-weighted distance, and give 0.38 eV to phonons, so the emission peaks at 0.90 eV. By the forces that set off that motion, the phonons' mean energy is 21 meV, and so the Huang–Rhys factor is 18. That makes the band 0.21 eV wide at half its height in the cold, and 0.34 eV at 300 K. The two states' parabolas cross 0.53 eV up, which is the classical barrier to capture without light. Any error in HSE06's gap passes into these energies. Stiff modes rule the phonons' mean energy, so the Huang–Rhys factor is a lower bound. In our tests in GaN, this method's emission peaks were 0.15 to 0.9 eV too low.", "With the Fermi level less than 0.04 eV above the valence-band top its energy is below zero, so it would form until it had pushed the Fermi level back."]}, "run_times": {"this_property": ["Our DFT code, r²SCAN single point, 2 runs (10 atoms): 12 s (60 k-points) and 22 s (225 k-points) on 4 vCPUs (AMD EPYC).", "Our DFT code, r²SCAN single point with band energies (10 atoms, 60 k-points, bands at 104 k-points): 7 s on 16 vCPUs (AMD EPYC).", "Our DFT code, r²SCAN single point with band energies, 3 runs (10 atoms): from 9 s (96 k-points, bands at 4 k-points) to 12 s (60 k-points, bands at 52 k-points) on 4 vCPUs (AMD EPYC), summing to 33 s.", "Our DFT code, HSE06 single point with band energies (10 atoms, 81 k-points, bands at 5 k-points): 1.8 min on 16 vCPUs (AMD EPYC).", "Our DFT code, r²SCAN DFPT Γ-point phonons, permittivity and Born charges with their ground state (10 atoms, 81 k-points, 192-point k-mesh for the density and further k-points of its own for the field's response): 65 s on 16 vCPUs (AMD EPYC).", "pydefect, finite-size charge corrections, 10 runs: 2 to 3 s each on 4 vCPUs, summing to 27 s.", "Its runs, timed or not, include those on the perfect crystal, and any on an element, but not those behind its hull of competing phases."]}}